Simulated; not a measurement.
{"formula": "Sc4RhAl3", "space_group": "P4/mmm", "property": "plasma frequency and Fermi velocity", "method": {"name": "r²SCAN", "program": "The DFT code and BoltzTraP2 26.3.1", "known_error": "In our tests on 28 metals, its plasma frequencies missed the measured ones by 13% in the median and were mostly too high, most of all in the magnets Fe and FeSn, at 1.7 and 2.6 times the measured."}, "notes": ["BoltzTraP2 interpolated the bands from 2240 irreducible k-points. The sums over the Fermi surface are at 300 K, without spin–orbit coupling. The plasma frequency is Drude's, unscreened. All electrons are taken to have one mean free path λ, which isn't calculated. Correlations that make electrons heavier are left out."], "structure": {"cell": {"a": 3.336, "c": 13.323}, "sites": [["Sc", "2g", 0, 0, 0.1133], ["Sc", "2g", 0, 0, 0.3706], ["Rh", "1c", 0.5, 0.5, 0], ["Al", "1d", 0.5, 0.5, 0.5], ["Al", "2h", 0.5, 0.5, 0.2415]], "relaxed_in": "r²SCAN", "starting_structure": "a calculated one from the Alexandria database"}, "values": {"plasma_frequency_eV": 3.52, "rms_fermi_velocity_1e5_m_per_s": 4.62, "resistivity_times_mean_free_path_1e-16_ohm_m2": 19.4, "lowest_plasma_frequency_eV": 2.74, "highest_plasma_frequency_eV": 3.86, "resistivity_times_mean_free_path_along_best_axis_1e-16_ohm_m2": 16.3, "resistivity_times_mean_free_path_along_worst_axis_1e-16_ohm_m2": 31.9}, "ground_state": {"method": "r²SCAN", "program": "dft", "energy_above_hull_meV_per_atom": 28, "magnetic_order": "none"}, "notes_on_the_results": {"notes": ["The plasma frequency is 3.86 eV in the ab plane and 2.74 along c, with a root mean square of 3.52. On their own k-mesh, these sums have 0.41 states per eV and atom at the Fermi level.", "The resistivity times λ is 16.3 × 10⁻¹⁶ Ω m² in the ab plane and 31.9 along c, with a harmonic mean of 19.4."]}, "run_times": {"this_property": ["r²SCAN single point with band energies, 2 runs (8 atoms, 288 k-points): 12 s (bands at 63 k-points) and 15 s (bands at 144 k-points) on 4 vCPUs (AMD EPYC).", "r²SCAN single point with band energies, 8 runs (8 atoms, 288 k-points): from 7 s (bands at 360 k-points) to 19 s (bands at 1,120 k-points) on 16 vCPUs (AMD EPYC), summing to 1.7 min.", "BoltzTraP2, band interpolation and Boltzmann transport, 5 runs (8 atoms, 7 bands): from 4 s (63 irreducible k-points) to 36 s (2,240 irreducible k-points) on 4 vCPUs (AMD EPYC), summing to 57 s.", "Together these used 33 vCPU-minutes."]}}